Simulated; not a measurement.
{"formula": "Pt2Cu3Zn8", "space_group": "C2/m", "property": "optical response and colour of a metal", "method": {"name": "r²SCAN", "program": "dft", "known_error": "In our tests on 21 metals, its reflectance near 633 nm missed the measured one by 4 percentage points in the median, but by 19 to 28 in copper, TiN and AuAl₂, and in an earlier test by 38 in VN."}, "notes": ["The spectrum is that of independent particles, without local fields or spin–orbit coupling. The free electrons' damping isn't calculated, but taken as 0.1 eV. The transitions between bands are smeared by 0.1 eV, and their lifetimes, which would smooth peaks and dips, are left out.", "A reflectance is a flat surface's at normal incidence, and the colour is that of its mirror reflection in daylight. They and ε are means over polarisations. The film is free-standing and has that mean ε, and the sunlight is AM1.5G. The sphere is far smaller than the wavelength, and a value for a range is a mean over photon energy. The dip is the lowest clear local minimum from 390 to 750 nm, and its place is only rough.", "r²SCAN puts the filled d bands of Cu too high, so any transitions from them begin too low, in a true metal by some tenths of an eV.", "The lowest plasmon is taken as the first energy at which ε₁ rises through zero with an ε₂ under 2, or under 5 if that zero is sharp. The strongest peak of energy loss can lie far higher. Over 8 eV ε₁ often grazes zero, so the plasmon can be many eV wide, and another zero could have counted. Its energy hasn't been tested against measurement."], "values": {"unscreened_plasma_energy_of_free_electrons_eV": 5.1, "least_unscreened_plasma_energy_over_polarisations_eV": 4.83, "polarisation_of_plasmon_and_onset": "none, as they are those of the mean ε", "lowest_plasmon_eV": 13.02, "interband_onset_eV": null, "reflectance_percent": {"450 nm": 49, "550 nm": 61, "633 nm": 70, "650 nm": 71}, "permittivity_at_633_nm": {"ε1": -12, "ε2": 14}, "dip_in_reflectance": {"wavelength_nm": 440, "reflectance_percent": 49}, "interband_ε2": {"0.5 eV": 111, "0.75 eV": 72, "1 eV": 48, "1.25 eV": 33, "1.5 eV": 22, "2 eV": 13, "3 eV": 12, "5 eV": 5.9}, "plasmonic_quality_−ε1/ε2_at_633_nm": 0.9, "colour_CIELAB": {"L*": 83, "a*": 5, "b*": 11, "C*": 12}, "sunlight_absorbed_by_an_opaque_piece_percent": 30, "daylight_through_a_10_nm_film_percent": 34, "width_of_hyperbolic_range_eV": 0.0, "absorption_of_a_small_sphere_in_water_um2_per_um3": {"400 to 700 nm": 21, "700 to 1350 nm": 3.2}, "mean_interband_ε2_from_800_to_2500_nm": 53}, "structure": {"cell": {"a": 11.008, "b": 7.072, "c": 4.982, "beta": 98.66}, "sites": [["Pt", "4i", 0.207, 0, 0.8117], ["Cu", "2a", 0, 0, 0], ["Cu", "4h", 0, 0.1696, 0.5], ["Zn", "4i", 0.1944, 0, 0.3159], ["Zn", "4i", 0.4094, 0, 0.6158], ["Zn", "8j", 0.113, 0.3141, 0.9223]], "relaxed_in": "r²SCAN", "starting_structure": "a calculated one from the Alexandria database"}, "ground_state": {"method": "r²SCAN", "program": "dft", "energy_above_hull_meV_per_atom": 109, "magnetic_order": "none"}, "notes_on_the_results": {"notes": ["The free electrons' plasma energy is 5.10 eV (5.3 at 28° from c, 5.2 along b and 4.8 at 19° from a). With the transitions between bands, the lowest plasmon lies at 13.02 eV, where the mean ε₁ rises through zero and ε₂, with the free electrons' part, is 1.3.", "Up to 8 eV, the mean ε₂ of the transitions between bands has a local peak of 12 at 3.2 eV. It is already over 1 at 0.3 eV, the lowest energy that is looked at, so no onset is given. A clear window, in which it stays under 1 just above the plasmon, is looked for only where the plasmon lies under 5 eV.", "At 633 nm, depending on the polarisation, the reflectance runs from 67 to 72%, a contrast of 5 points.", "The absorption of a small sphere of it in water has no strong, clear peak between 0.5 and 5 eV, but rises to 91 μm² per μm³ by 5 eV. The sphere's plasmon needs ε₁ near −3.5 and a small ε₂.", "From 2.93 eV to 3.08 eV, ε₁ is negative for one polarisation and positive for another, and that is the widest of several such stretches. But to count as hyperbolic it has to be larger in size than ε₂ in both, and no such range is 0.05 eV wide. Within that stretch it comes nearest at 3.00 eV, where ε is −4.7 + 11i along b and 0.17 + 12i at 31° from a."]}, "run_times": {"this_property": ["r²SCAN single point with independent-particle optics (13 atoms, 324 k-points, 166 bands, k·p interpolation between the k-points): 1.9 min on 16 vCPUs (Intel Xeon)."]}}